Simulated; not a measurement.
{"formula": "Sr3CaCl4F4", "space_group": "P4mm", "property": "relaxed structure and formation energy", "method": {"name": "r²SCAN", "program": "dft", "known_error": "On oxides and halides in our tests, it missed measured formation enthalpies by 0.07 eV per atom and volumes by 1% on average. Its competing phases and elements may have used any of our builds. Put on one zero, their energies agreed within 0.13 meV per atom in nine of ten, but about one magnetic run in fifty ended in another state."}, "notes": ["A learned potential took the relaxation's first steps, and DFT finished it. No distortion of lower symmetry was looked for, except any that an order of spins or orbitals brings, so the crystal may be unstable against one.", "The hull is built from a list of measured and predicted phases of these elements, in the same method. Most of those were relaxed by a learned potential and then loosely by DFT, which in a few left the potential's cell as it was.", "A label such as Sr1 counts that element's sites, in the structure's order.", "The formation energy is relative to fcc Sr (ferromagnetic in r²SCAN, unlike the real metal; the moments lower that metal by about 8 meV per Sr atom), fcc Ca, Cl₂ molecules and F₂ molecules.", "Our list of phases has no other structure of this formula, so none was compared.", "The relaxed crystal is itself among the listed phases, one from the Materials Project.", "The gap of a halide in r²SCAN is typically 25 to 35% too narrow, by our tests."], "values": {"formation_energy_eV_per_atom": -3.578, "energy_above_hull_meV_per_atom": 8, "cohesive_energy_eV_per_atom": 4.93, "band_gap_eV": 6.3, "gap_is_direct": true, "least_direct_gap_eV": 6.3, "density_g_per_cm3": 3.77, "volume_Å3_per_atom": 19.12, "magnetic_order": "none", "dimensions_of_bonding": 3, "is_polar": true, "nearest_neighbours_Å": {"Ca–F": 2.39, "Sr–F": 2.47, "Ca–Cl": 3.01, "Sr–Cl": 3.05}, "neighbours": {"Sr1, Sr2 and Sr3": "4 F at 2.47 to 2.49 Å and 5 Cl at 3.05 to 3.17 Å [more Cl from 3.73 Å]", "Ca": "4 F at 2.39 Å and 5 Cl (1 at 3.01 and 4 at 3.06 Å)", "Cl1": "1 Sr at 3.05 Å and 4 Ca at 3.06 Å", "Cl2 and Cl4": "5 Sr at 3.07 to 3.17 Å", "Cl3": "1 Ca at 3.01 Å and 4 Sr at 3.08 Å", "F1": "2 Ca at 2.39 Å and 2 Sr at 2.48 Å", "F2": "4 Sr (2 at 2.47 and 2 at 2.49 Å)"}, "shortest_distances_of_other_pairs_Å": {"Sr–Ca": 3.92}, "lowest_mixture_of_other_formulas": [{"formula": "SrClF", "space_group": "P4/nmm", "share_of_atoms": 0.75, "formation_energy_eV_per_atom": -3.609, "structure_is_from": "the Materials Project"}, {"formula": "CaClF", "space_group": "P4/nmm", "share_of_atoms": 0.25, "formation_energy_eV_per_atom": -3.52, "structure_is_from": "the Materials Project"}], "energy_above_that_mixture_meV_per_atom": 8}, "structure": {"cell": {"a": 4.067, "c": 13.874}, "sites": [["Sr", "1a", 0, 0, 0], ["Sr", "1a", 0, 0, 0.4886], ["Sr", "1b", 0.5, 0.5, 0.6936], ["Ca", "1b", 0.5, 0.5, 0.1924], ["Cl", "1a", 0, 0, 0.2687], ["Cl", "1a", 0, 0, 0.7741], ["Cl", "1b", 0.5, 0.5, 0.4097], ["Cl", "1b", 0.5, 0.5, 0.9222], ["F", "2c", 0.5, 0, 0.1024], ["F", "2c", 0.5, 0, 0.592]], "relaxed_in": "r²SCAN", "before_relaxation": {"source": "a calculated one from the Materials Project", "space_group": "P4mm", "cell": {"a": 4.116, "c": 14.051}, "sites": [["Sr", "1a", 0, 0, 0], ["Sr", "1a", 0, 0, 0.4891], ["Sr", "1b", 0.5, 0.5, 0.6956], ["Ca", "1b", 0.5, 0.5, 0.1921], ["Cl", "1a", 0, 0, 0.2688], ["Cl", "1a", 0, 0, 0.7774], ["Cl", "1b", 0.5, 0.5, 0.409], ["Cl", "1b", 0.5, 0.5, 0.9224], ["F", "2c", 0.5, 0, 0.1024], ["F", "2c", 0.5, 0, 0.5936]]}}, "notes_on_the_results": {"notes": ["Through their 5 Cl and 4 F, Sr1 and Sr2 each share faces with 4 Sr, edges with 4 Sr and 4 Ca, and corners with 4 Sr. Through its 5 Cl and 4 F, Sr3 shares faces with 4 Sr, edges with 8 Sr, and corners with 4 Sr. Through its 5 Cl and 4 F, Ca shares faces with 4 Ca, edges with 8 Sr, and corners with 4 Ca.", "No moments survive from a start with parallel spins.", "The band gap is direct, at Γ."]}, "run_times": {"relaxation_and_ground_state": ["The learned potential PET-MAD, first guess at the structure, which DFT may not use (12 atoms): 13 s on 4 vCPUs (AMD EPYC).", "r²SCAN single point, 2 runs (12 atoms): 14 s (243 k-points) and 25 s (36 k-points, spin-polarised) on 4 vCPUs (Intel Xeon).", "r²SCAN relaxation (12 atoms, 36 k-points, 6 steps): 15 s on 4 vCPUs (Intel Xeon).", "r²SCAN single point with band energies, 2 runs (12 atoms, 36 k-points): 8 s (bands at 3 k-points) and 25 s (bands at 40 k-points) on 4 vCPUs (Intel Xeon).", "Together these used 6.7 vCPU-minutes."]}}